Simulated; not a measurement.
{"formula": "TaSe2Br2", "space_group": "P-1", "property": "electric field gradients and quadrupole couplings", "method": {"name": "r²SCAN+rVV10", "program": "dft", "known_error": "In our tests on 74 crystals, 83 quadrupole couplings of various elements lay typically 10% from the measured ones, and within 25% four times in five, though small ones can be far off."}, "notes": ["The gradients are for atoms at rest. Vzz is the tensor's principal value of largest size. A coupling is the size of eQVzz/h, for the isotope's tabulated quadrupole moment Q (Stone, IAEA, INDC(NDS)-0833, 2021). A site's number counts its element's sites in the structure's order.", "Spin–orbit coupling is left out, which can move the gradients at and beside Ta. In our tests it moved some heavy elements' by next to nothing, and Bi's in Bi₂Se₃ by over half."], "caution": "Some of these results are doubtful; see the notes after them.", "values": {"sites": {"Ta": {"Vzz_1e21_V_per_m2": 17.4, "asymmetry": 0.49, "isotope": "181Ta", "quadrupole_coupling_size_MHz": 1331, "highest_NQR_line_MHz": 278}, "Se1": {"Vzz_1e21_V_per_m2": 42.5, "asymmetry": 0.24}, "Se2": {"Vzz_1e21_V_per_m2": 44.9, "asymmetry": 0.24}, "Br1": {"Vzz_1e21_V_per_m2": -25.9, "asymmetry": 0.93, "Vzz_axis": "at 88° to its shortest bond (to Ta)", "isotope": "79Br", "quadrupole_coupling_size_MHz": 193, "highest_NQR_line_MHz": 110}, "Br2": {"Vzz_1e21_V_per_m2": -26.7, "asymmetry": 0.85, "Vzz_axis": "at 88° to its shortest bond (to Ta)", "isotope": "79Br", "quadrupole_coupling_size_MHz": 199, "highest_NQR_line_MHz": 111}}}, "structure": {"cell": {"a": 6.648, "b": 6.708, "c": 7.435, "alpha": 68.11, "beta": 67.84, "gamma": 60.34}, "sites": [["Ta", "2i", 0.1233, 0.2514, 0.0004], ["Se", "2i", 0.0823, 0.5889, 0.6727], ["Se", "2i", 0.2589, 0.4628, 0.1343], ["Br", "2i", 0.169, 0.9792, 0.773], ["Br", "2i", 0.4157, 0.8562, 0.2272]], "relaxed_in": "r²SCAN+rVV10", "starting_structure": "a calculated one from the Alexandria database"}, "ground_state": {"method": "r²SCAN+rVV10", "program": "dft", "energy_above_hull_meV_per_atom": 48, "magnetic_order": "none"}, "notes_on_the_results": {"notes": ["By Löwdin's projections, Br1's p orbital along the axis of Vzz holds 1.93 electrons, and the two across it 1.71 each on average; Br2's p orbital along the axis of Vzz holds 1.93 electrons, and the two across it 1.71 each on average. These counts move charge from anions to cations, so they compare only between sites with like neighbours, and to about 0.03 electron. In our tests such counts followed large changes of a gradient, but not always those of about 10%.", "Where the asymmetry is near 1, Vzz's sign and axis say little.", "The remaining notes are on the crystal's structure and ground state.", "At its size, the gap in r²SCAN+rVV10 is typically 20 to 40% too narrow, by our tests, and can be under half the real one."]}, "run_times": {"this_property": ["r²SCAN+rVV10 single point with electric field gradients (10 atoms, 168 k-points): 13 s on 16 vCPUs (Intel Xeon).", "r²SCAN+rVV10 single point (10 atoms, 168 k-points): 24 s on 16 vCPUs (Intel Xeon).", "Together these used 9.9 vCPU-minutes."]}}